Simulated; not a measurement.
{"formula": "CaCr2Se4", "space_group": "P2/m", "property": "lattice thermal conductivity", "of": {"temperature_K": 300}, "method": {"name": "the phonons' Boltzmann equation with three-phonon, four-phonon and isotope scattering but none by spins, and wave-like tunnelling between branches, on forces from r²SCAN", "program": "The DFT code, phono3py 4.13 and FourPhonon 1.3, with our own scripts for the force constants", "known_error": "In our test of r²SCAN near 300 K on 44 crystals that are bonded in three dimensions, it lay typically 13% above single crystals' measured values and 50% above polycrystals', and one in ten was off by a factor of 2. None of those was a metal or a magnet, or held hydrogen."}, "notes": ["The crystal is taken as perfectly ordered, and any mixing of its elements on one kind of site, as in a solid solution, would usually lower the conductivity, and greatly if their masses differ widely.", "The conductivity is a mean over directions, for the perfect lattice as it is at 0 K, whether or not that survives to this temperature.", "The force constants were fitted to the forces in 206 randomly displaced supercells, with Born charges found by perturbation theory with PBEsol+U, on the crystal as relaxed in that, with a U of 2.8 eV on Cr.", "The forces are those of the ferromagnetic state that was calculated, at 0 K. Heat that the spins carry is left out, and so is their scattering of phonons. That scattering would lower the lattice's part, above all where the spins are disordered. In our test at 300 K, MnF₂, MnO and MnTe, and NiO and Fe₂O₃ with a U, came out at 0.7 to 1.4 times their measured conductivities, but Cr₂O₃ at 3.4 times.", "The strongest bonds set the cubic forces' share, which says little of a loosely held atom.", "The carriers' medians are weighted by the heat that each mode carries, and that of the free path needn't be the product of the other two. These medians follow whichever modes still carry the heat, so more scattering can raise them.", "The carriers' speed along a direction is only its part that way, and the figures that name no direction are of the mean.", "Branches are counted from the lowest at each wavevector.", "The phonons' mesh has 1,683 wavevectors, and a listed mode's share of the heat is that of all its equivalent wavevectors together. The modes nearest Γ also stand for the longer waves that the mesh misses, so their shares, and those of the lowest frequencies, depend on the mesh.", "Tunnelling between branches is in the conductivity, and is left out of the shares of the heat and of the medians.", "An element's sites are numbered in the order in which the structure lists them.", "The heat capacity and the diffusivity too are the vibrations' alone.", "Wavevectors q are in the reciprocal axes of the conventional cell.", "The remaining notes are on the crystal's structure and ground state.", "r²SCAN can choose the wrong magnetic order, or give one to a crystal that really has none."], "caution": "The crystal's structure or ground state is in some doubt; see the notes after the results.", "values": {"conductivity_W_per_m_K": 6.8, "conductivity_by_axis_W_per_m_K": {"a": 7.2, "b": 9.3, "c": 4.3}, "principal_conductivities_W_per_m_K": [3.8, 7.2, 9.3], "isotopically_pure_conductivity_W_per_m_K": 7.0, "conductivity_in_100_nm_grains_W_per_m_K": 5.0, "conductivity_by_axis_within_one_100_nm_grain_W_per_m_K": {"a": 5.0, "b": 7.0, "c": 3.2}, "frequency_below_which_heat_is_carried_in_100_nm_grains_cm-1": {"50%": 85, "90%": 169}, "percent_of_heat_by_the_lowest_three_branches_in_100_nm_grains": 57, "lattice_thermal_diffusivity_mm2_per_s": 4.0, "isochoric_heat_capacity_MJ_per_m3_K": 1.7, "heat_carriers": {"median_free_path_nm": 24, "median_speed_km_per_s": 2.2, "median_lifetime_ps": 11, "percent_of_heat_capacity_that_carries_half_the_heat": 4.2}, "heat_carriers_along_the_best_direction": {"median_speed_km_per_s": 1.8, "median_lifetime_ps": 11, "percent_of_heat_capacity_that_carries_half_the_heat": 3.0}, "heat_carriers_along_the_worst_direction": {"median_speed_km_per_s": 1.3, "median_lifetime_ps": 7.8, "percent_of_heat_capacity_that_carries_half_the_heat": 3.1}, "frequency_below_which_heat_is_carried_cm-1": {"50%": 75, "90%": 158}, "percent_of_heat_by_frequency_cm-1": {"0 to 20": 5, "20 to 40": 17, "40 to 60": 16, "60 to 80": 18, "80 to 100": 15, "100 to 120": 9, "120 to 140": 6, "140 to 160": 5, "160 to 180": 4, "180 to 200": 2, "over 200": 4}, "percent_of_heat_by_branch": {"1": 19, "2": 21, "3": 26, "4": 7, "5": 6, "6": 3, "7 to 21": 18}, "modes_that_carry_the_most_heat": [{"branch": 3, "at": "q = (1/11, 0, 0)", "equivalent_wavevectors": 2, "frequency_cm-1": 23, "speed_km_per_s": 4.9, "lifetime_ps": 130, "percent_of_heat": 2.5}, {"branch": 3, "at": "q = (0, 1/17, 0)", "equivalent_wavevectors": 2, "frequency_cm-1": 27, "speed_km_per_s": 5.1, "lifetime_ps": 51, "percent_of_heat": 1.1}, {"branch": 1, "at": "q = (0, 1/17, 1/9)", "equivalent_wavevectors": 4, "frequency_cm-1": 19, "speed_km_per_s": 2.6, "lifetime_ps": 100, "percent_of_heat": 1.1}, {"branch": 1, "at": "q = (1/11, 0, −1/9)", "equivalent_wavevectors": 2, "frequency_cm-1": 15, "speed_km_per_s": 2.4, "lifetime_ps": 180, "percent_of_heat": 0.9}, {"branch": 3, "at": "q = (0, 0, 1/9)", "equivalent_wavevectors": 2, "frequency_cm-1": 22, "speed_km_per_s": 3.8, "lifetime_ps": 67, "percent_of_heat": 0.9}, {"branch": 3, "at": "q = (1/11, 1/17, 0)", "equivalent_wavevectors": 4, "frequency_cm-1": 36, "speed_km_per_s": 4.9, "lifetime_ps": 24, "percent_of_heat": 0.8}, {"branch": 2, "at": "q = (1/11, 0, −1/9)", "equivalent_wavevectors": 2, "frequency_cm-1": 15, "speed_km_per_s": 2.4, "lifetime_ps": 150, "percent_of_heat": 0.7}, {"branch": 3, "at": "q = (1/11, 2/17, −1/9)", "equivalent_wavevectors": 4, "frequency_cm-1": 56, "speed_km_per_s": 4.5, "lifetime_ps": 29, "percent_of_heat": 0.7}], "heat_capacity_weighted_anharmonic_linewidth_percent_of_frequency": 0.98, "cubic_forces_at_classical_thermal_displacements_percent_of_harmonic": 17, "four_phonon_percent_of_heat_carrying_phonons_scattering": 6, "tunnelling_percent_of_conductivity": 2}, "structure": {"cell": {"a": 6.394, "b": 3.782, "c": 6.95, "beta": 107.52}, "sites": [["Ca", "1a", 0, 0, 0], ["Cr", "1f", 0, 0.5, 0.5], ["Cr", "1g", 0.5, 0, 0.5], ["Se", "2m", 0.2363, 0, 0.7071], ["Se", "2n", 0.2689, 0.5, 0.2911]], "relaxed_in": "r²SCAN", "starting_structure": "a calculated one, made by putting other elements into a structure from the Materials Project or the Crystallography Open Database and relaxing it with the learned potential PET-OMat"}, "ground_state": {"method": "r²SCAN", "program": "dft", "energy_above_hull_meV_per_atom": 32, "magnetic_order": "ferromagnetic", "kind_of_order_is_decided_in_this_method": false}, "notes_on_the_results": {"notes": ["The direction of the lowest principal value lies 5° from the normal to a and b.", "The conductivity would be 7% higher without four-phonon scattering, and 2% lower in the relaxation-time approximation.", "Our own correction for the longest sound waves, which phono3py's mesh samples poorly, gives 6% of the conductivity.", "The grains' walls are taken to scatter every phonon. The conductivity in grains includes 0.15 W/(m K) of tunnelling, which was calculated again with the walls' scattering added to the modes' widths. The values by axis within one grain include tunnelling.", "By the fitted force constants, the lowest optical mode at Γ is 89 cm⁻¹, with 66% of its kinetic energy on Se (42% on Se1 and 23% on Se2), 18% on Cr and 17% on Ca; and the lowest mode of the waves that double the cell, at q = (0, 0, 1/2), is 42 cm⁻¹, moving the atoms mostly along b, with 74% of its kinetic energy on Se (54% on Se1 and 21% on Se2) and 26% on Cr (16% on Cr1). A mode can be low because its atoms are heavy, so these shares needn't show which atom is held most loosely.", "A separate calculation of its harmonic spectrum, by frozen waves, found no imaginary mode at its own wavevectors.", "The remaining notes are on the crystal's structure and ground state.", "The magnetic order is undecided, since the lowest states are too close to rank with confidence.", "The gap depends on the order: in r²SCAN and on the same k-points, another state, with opposed spins and no net moment, has a gap that is 0.22 eV wider.", "Without a U, the gap in r²SCAN of a compound with moments on an open d shell can be several times too narrow."]}, "run_times": {"this_property": ["Drawing of randomly displaced supercells: 1 s on 4 vCPUs (AMD EPYC).", "r²SCAN single point, 182 runs (spin-polarised): from 8 s (28 atoms, 2×2×2 k-mesh) to 57 s (35 atoms, 32 k-points) on 16 vCPUs (AMD EPYC), summing to 57 min.", "r²SCAN single point, 28 runs (21 atoms, spin-polarised): from 18 s to 36 s (both of those: 12 k-points) on 4 vCPUs (AMD EPYC), summing to 12 min.", "PBEsol+U single point, 14 runs (7 atoms, spin-polarised): from 5 s (32 k-points, light settings) to 27 s (256 k-points) on 4 vCPUs (AMD EPYC), summing to 2.5 min.", "PBEsol+U search for the lowest filling of the orbitals, 2 runs (7 atoms, 16 k-points, spin-polarised, light settings): 6 to 10 s each on 4 vCPUs (AMD EPYC).", "PBEsol+U relaxation (7 atoms, 120 k-points, spin-polarised, 5 steps): 10 s on 16 vCPUs (AMD EPYC).", "PBEsol+U single point with band energies (7 atoms, 240 k-points, bands at 236 k-points, spin-polarised): 21 s on 16 vCPUs (AMD EPYC).", "PBEsol+U single point with band energies, 2 runs (7 atoms, 240 k-points, spin-polarised): 22 s (bands at 15 k-points) and 27 s (bands at 44 k-points) on 4 vCPUs (AMD EPYC).", "PBEsol+U DFPT permittivity and Born charges with their ground state (7 atoms, 240 k-points, 484-point k-mesh for the density and further k-points of its own for the field's response, spin-polarised): 2.3 min on 16 vCPUs (AMD EPYC).", "phono3py and FourPhonon, phonon Boltzmann transport with three-phonon scattering and randomly sampled four-phonon processes, after a fit of force constants to given forces (7 atoms, 1,683 three-phonon q-points): 12 min on 16 vCPUs (AMD EPYC).", "Together these used 20 vCPU-hours."]}}